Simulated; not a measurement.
{"material": "amorphous SiO₂/largely crystalline HfO₂ with an oxide layer of 50% Gd and 50% Nb", "family": "dipole layers between amorphous silica and largely crystalline hafnia", "design": {"dopant": "Nb", "codopant": "Gd", "share": 50}, "added_cations_1e14_per_cm2": {"Gd": 3.63, "Nb": 3.63}, "method": "Learned potentials made this structure. NEP89 quenched the two films, and PET-MAD relaxed them, and then, with every mass set to 25 u, melted the middle of the stack at 5000 K, held it at 3200 K for 4.5 ps, cooled it to 1400 K in 9 ps and then to 100 K, and relaxed it. r²SCAN in VASP at 420 eV (PAW, Γ point, dipole correction) then relaxed it for up to 12 steps, towards 0.12 eV/Å. Atoms tagged 0 stayed where the potentials put them, and those tagged 2 moved as one body. A threshold shift is the vacuum step of a blank, which is the same stack with a layer of HfO₂, less this stack's. The learned potential is poor for open 4f shells, so it melted Y in place of Gd, and only the DFT relaxation tells the two apart. There Gd is trivalent, with its 4f electrons held in the core, so their levels are left out of the gap. Our DFT code has no PAW file of Eu, Gd or Yb with 4f in the core, so VASP calculated these cells. The undoped ones are our DFT code's.", "check_against_measurements": "This method missed its check: for six elements, differences between mean shifts were 0.32 V off, where 0.25 was allowed and predicting no change gives 0.44. That supports a large change's direction, and not its size. The other quantities are unchecked. Measured with Gd alone, in other stacks: about −0.35 V from a cap of unknown dose, though +0.11 V without the gate's silicon overlayer (Caraveo-Frescas et al., Applied Physics Letters, 2012). No measured shift was compared for Nb.", "limits": "There is no silicon channel, gate metal or fixed charge, and the layer was put at the interface by hand. The potentials have no explicit long-range electrostatics. PET-MAD's energies favour large dipoles more than r²SCAN's do, so it probably exaggerates differences between layers. The slab's free faces can set its gap. The melt's height is fixed by an assumed volume for each oxide, which the added thickness mostly repeats.", "note": "This is one small glass. Its step scatters from glass to glass by 0.6 to 1.2 V, depending on the layer, so only the mean of many is a prediction. A state's shares are of its weight inside VASP's PAW spheres, and another division would give other shares.", "zero_of_the_shifts": "The blank only adds HfO₂ to HfO₂, which should shift nothing, yet its vacuum step lies 0.26 ± 0.05 V from that of the stack with no layer, for an unknown cause. So the zero of these shifts is unsure by about that much, and those from the blank were mostly more negative than the measured ones. This layer's mean shift is negative from the blank and positive from the stack with no layer, so the calculation doesn't show which way it moves a threshold.", "threshold_shift_of_all_cells_V": {"mean": -0.213, "standard_error": 0.074, "cells": 127, "mean_from_the_stack_with_no_layer": 0.05}, "r2SCAN": {"vacuum_step_hafnia_less_silica_eV": -0.284, "slab_gap_eV": 1.78, "highest_filled_state_shares": {"O": 0.92, "Si": 0.0, "Hf": 0.04, "Nb": 0.02, "Gd": 0.02}, "lowest_empty_state_shares": {"O": 0.19, "Si": 0.02, "Hf": 0.0, "Nb": 0.79, "Gd": 0.0}, "threshold_shift_V": -0.723, "largest_force_left_eV_per_angstrom": 0.12, "dopants": {"Gd": {"effective_coordination_number": 5.31, "oxygen_bond_angstrom": 2.276, "share_of_its_oxygens_on_Si": 0.45, "share_of_its_oxygens_on_Hf": 0.64}, "Nb": {"effective_coordination_number": 5.14, "oxygen_bond_angstrom": 1.974, "share_of_its_oxygens_on_Si": 0.27, "share_of_its_oxygens_on_Hf": 0.68}}, "Si_O_Si_bridges": 41, "oxygens_on_one_Si": 14, "O_O_bonds": 0}, "structure_from_the_learned_potentials": {"cell_angstrom": [10.5, 10.5, 30.0], "elements": "O Si O Si O O O O O O Si O Si O O O O Si O Si O O O Si O O Si O O O O Si Si Si O O Si O Si O O O O O O O Si Si Si O Si O Si Si O Si O O O O Si O Si Si O O O O O O Si O O Hf O O Hf Hf Hf Hf O Hf O O Hf O Hf Hf Hf Hf O Hf O O O Hf O O Hf Hf O O O O O O O O O O O Hf Hf O O O O O Hf O Hf Hf O Hf Hf O O O Hf O O O O O O O Hf O O O O O O O O Nb O O O O Gd O O Nb O Gd Gd O O O O Gd Nb O O O Nb O", "tags": "011100111010010010100100011001100000111000110001110100000111101111111011211212222112122221111221122112222122121211212221211211122221121111121211111111111111111111111111", "positions_angstrom": [[3.092, 1.121, 7.82], [0.244, 10.316, 13.85], [5.346, 5.819, 10.005], [5.778, 9.244, 10.983], [2.183, 6.984, 6.028], [3.866, 6.94, 8.069], [1.646, 2.32, 9.755], [0.059, 7.351, 10.776], [5.124, 2.056, 12.42], [9.058, 6.115, 8.738], [2.867, 9.981, 10.943], [5.565, 9.463, 7.661], [1.804, 0.98, 8.785], [0.29, 4.833, 10.087], [3.583, 2.873, 6.006], [0.832, 9.074, 6.667], [9.568, 2.248, 10.36], [8.568, 6.41, 7.227], [1.919, 10.144, 9.625], [7.041, 9.083, 8.223], [3.903, 4.361, 8.303], [9.656, 10.075, 15.034], [1.005, 6.893, 8.34], [4.42, 4.039, 6.788], [9.868, 6.897, 6.338], [5.362, 7.861, 11.712], [4.994, 1.441, 15.88], [9.535, 0.22, 5.659], [8.294, 2.97, 8.288], [7.078, 4.139, 13.61], [4.407, 9.899, 10.431], [8.001, 0.454, 6.192], [0.483, 0.132, 6.394], [3.167, 1.306, 6.215], [6.786, 10.088, 5.454], [8.024, 4.979, 6.605], [2.737, 5.43, 11.959], [7.114, 6.001, 12.017], [7.803, 4.486, 12.256], [7.524, 7.674, 7.469], [7.779, 2.079, 6.013], [0.487, 0.898, 7.84], [6.877, 8.918, 9.811], [0.285, 8.959, 12.891], [7.997, 10.326, 7.721], [5.934, 3.531, 6.995], [3.774, 6.914, 6.425], [8.039, 2.654, 9.876], [6.463, 1.337, 11.977], [2.506, 0.666, 11.922], [7.532, 3.424, 6.937], [4.352, 5.575, 12.496], [3.947, 5.738, 9.176], [5.308, 9.598, 6.064], [4.627, 8.132, 5.713], [0.841, 7.464, 6.816], [4.285, 0.281, 5.647], [6.936, 1.585, 10.361], [9.177, 2.77, 14.968], [10.345, 1.266, 13.057], [9.117, 2.335, 13.472], [4.343, 5.45, 5.961], [10.479, 6.375, 9.49], [5.601, 6.299, 11.53], [7.644, 3.992, 10.71], [2.444, 8.512, 11.47], [2.111, 3.905, 12.13], [2.821, 5.752, 10.349], [6.412, 10.211, 12.078], [1.712, 0.873, 5.582], [1.069, 7.863, 11.987], [4.187, 0.431, 14.9], [3.766, 3.091, 22.54], [4.031, 6.612, 20.418], [1.326, 4.542, 17.328], [8.966, 8.338, 24.494], [3.084, 3.467, 16.739], [10.263, 3.086, 24.122], [2.352, 8.339, 23.021], [5.015, 3.087, 24.124], [6.487, 10.087, 22.732], [6.805, 8.239, 19.014], [5.056, 8.941, 18.29], [9.016, 6.586, 22.536], [4.133, 9.89, 20.218], [8.966, 1.34, 24.494], [10.263, 6.586, 24.122], [10.264, 10.086, 24.123], [7.6, 1.337, 23.018], [4.125, 2.933, 20.345], [2.657, 8.308, 20.809], [4.366, 7.155, 17.055], [5.2, 4.787, 20.767], [9.015, 10.086, 22.537], [3.717, 8.34, 24.497], [2.597, 10.294, 16.346], [5.095, 1.178, 20.04], [3.717, 4.844, 24.498], [2.351, 4.84, 23.022], [1.299, 8.342, 19.07], [7.831, 4.79, 20.952], [0.908, 4.837, 24.544], [3.717, 1.34, 24.497], [8.967, 4.839, 24.495], [1.238, 6.589, 22.733], [5.453, 3.445, 18.688], [9.017, 3.087, 22.536], [6.16, 8.336, 24.542], [7.43, 10.109, 19.321], [6.488, 3.086, 22.733], [5.268, 8.252, 20.668], [5.014, 10.086, 24.123], [1.324, 1.261, 19.291], [5.878, 6.774, 15.873], [6.159, 1.337, 24.545], [3.87, 1.432, 17.112], [1.238, 3.087, 22.735], [1.238, 10.089, 22.734], [7.601, 4.837, 23.019], [7.9, 1.48, 20.889], [2.35, 1.338, 23.022], [9.319, 6.608, 20.45], [10.409, 8.32, 20.598], [7.6, 8.338, 23.019], [9.075, 10.133, 20.486], [2.58, 4.941, 20.751], [5.456, 6.363, 18.81], [3.766, 10.088, 22.538], [5.014, 6.586, 24.122], [6.487, 6.587, 22.732], [3.767, 6.59, 22.538], [7.902, 6.386, 18.987], [10.386, 1.314, 20.734], [0.909, 8.337, 24.546], [1.954, 2.916, 15.264], [7.991, 3.476, 18.832], [9.22, 3.029, 20.467], [2.835, 6.751, 18.731], [7.785, 1.706, 12.848], [0.909, 1.336, 24.546], [6.449, 1.183, 16.387], [6.159, 4.836, 24.544], [7.925, 8.226, 20.868], [2.675, 1.367, 20.86], [9.417, 3.776, 12.508], [0.55, 3.241, 10.937], [10.469, 10.092, 18.972], [10.388, 4.808, 20.673], [1.209, 1.17, 17.228], [3.827, 5.267, 16.318], [3.184, 1.869, 13.518], [2.726, 3.135, 18.893], [2.6, 10.045, 18.853], [6.624, 4.832, 19.399], [8.387, 8.687, 17.48], [10.431, 2.816, 16.627], [6.854, 1.53, 18.445], [3.306, 8.489, 16.167], [8.992, 1.114, 17.464], [4.709, 2.98, 15.294], [0.204, 3.08, 18.983], [5.465, 5.061, 14.751], [1.273, 4.827, 19.218], [0.883, 8.949, 17.041], [1.671, 0.082, 14.55], [1.667, 6.455, 12.638], [9.638, 9.899, 16.978], [0.295, 6.485, 18.917]]}, "structure_after_r2SCAN": {"cell_angstrom": [10.5, 10.5, 30.0], "elements": "O Si O Si O O O O O O Si O Si O O O O Si O Si O O O Si O O Si O O O O Si Si Si O O Si O Si O O O O O O O Si Si Si O Si O Si Si O Si O O O O Si O Si Si O O O O O O Si O O Hf O O Hf Hf Hf Hf O Hf O O Hf O Hf Hf Hf Hf O Hf O O O Hf O O Hf Hf O O O O O O O O O O O Hf Hf O O O O O Hf O Hf Hf O Hf Hf O O O Hf O O O O O O O Hf O O O O O O O O Nb O O O O Gd O O Nb O Gd Gd O O O O Gd Nb O O O Nb O", "tags": "011100111010010010100100011001100000111000110001110100000111101111111011211212222112122221111221122112222122121211212221211211122221121111121211111111111111111111111111", "positions_angstrom": [[3.092, 1.121, 7.82], [0.609, 10.32, 13.778], [5.374, 5.821, 9.976], [5.874, 9.171, 10.981], [2.183, 6.984, 6.028], [3.866, 6.94, 8.069], [1.755, 2.295, 9.758], [0.091, 7.303, 10.787], [5.429, 2.14, 12.342], [9.058, 6.115, 8.738], [2.982, 9.873, 10.839], [5.565, 9.463, 7.661], [1.804, 0.98, 8.785], [0.336, 4.81, 10.055], [3.583, 2.873, 6.006], [0.832, 9.074, 6.667], [9.696, 2.166, 10.265], [8.568, 6.41, 7.227], [1.965, 10.117, 9.585], [7.041, 9.083, 8.223], [3.903, 4.361, 8.303], [10.062, 10.075, 14.987], [1.005, 6.893, 8.34], [4.42, 4.039, 6.788], [9.868, 6.897, 6.338], [5.533, 7.79, 11.747], [5.466, 1.374, 15.737], [9.535, 0.22, 5.659], [8.294, 2.97, 8.288], [7.482, 3.939, 13.715], [4.517, 9.742, 10.327], [8.001, 0.454, 6.192], [0.483, 0.132, 6.394], [3.167, 1.306, 6.215], [6.786, 10.088, 5.454], [8.024, 4.979, 6.605], [2.799, 5.389, 11.96], [7.086, 5.781, 12.117], [7.944, 4.34, 12.27], [7.524, 7.674, 7.469], [7.779, 2.079, 6.013], [0.487, 0.898, 7.84], [6.971, 8.87, 9.805], [0.522, 8.975, 12.819], [7.997, 10.326, 7.721], [5.934, 3.531, 6.995], [3.774, 6.914, 6.425], [8.167, 2.562, 9.848], [6.685, 1.265, 11.934], [2.745, 0.54, 11.87], [7.532, 3.424, 6.937], [4.404, 5.528, 12.462], [3.947, 5.738, 9.176], [5.308, 9.598, 6.064], [4.627, 8.132, 5.713], [0.841, 7.464, 6.816], [4.285, 0.281, 5.647], [7.106, 1.45, 10.312], [9.542, 2.666, 14.933], [10.648, 1.257, 12.983], [9.347, 2.241, 13.447], [4.343, 5.45, 5.961], [10.491, 6.34, 9.487], [5.647, 6.222, 11.517], [7.756, 3.874, 10.732], [2.558, 8.38, 11.31], [2.213, 3.866, 12.134], [2.844, 5.716, 10.352], [6.468, 10.163, 12.075], [1.712, 0.873, 5.582], [1.187, 7.81, 11.924], [4.61, 0.392, 14.757], [4.395, 2.963, 22.418], [4.644, 6.503, 20.326], [1.862, 4.446, 17.231], [9.596, 8.209, 24.373], [3.593, 3.379, 16.668], [10.893, 2.958, 24.001], [2.981, 8.211, 22.9], [5.645, 2.959, 24.002], [7.116, 9.959, 22.61], [7.394, 8.113, 18.948], [5.634, 8.837, 18.226], [9.645, 6.458, 22.415], [4.729, 9.764, 20.108], [9.596, 1.211, 24.372], [10.892, 6.458, 24.0], [10.894, 9.958, 24.002], [8.23, 1.208, 22.897], [4.71, 2.811, 20.242], [3.265, 8.2, 20.704], [4.903, 7.116, 17.015], [5.798, 4.671, 20.681], [9.645, 9.957, 22.415], [4.347, 8.211, 24.376], [3.089, 10.2, 16.233], [5.666, 1.056, 19.954], [4.346, 4.715, 24.377], [2.98, 4.712, 22.901], [1.9, 8.233, 19.002], [8.452, 4.652, 20.842], [1.537, 4.709, 24.423], [4.346, 1.212, 24.375], [9.596, 4.71, 24.373], [1.868, 6.46, 22.612], [5.994, 3.315, 18.592], [9.646, 2.959, 22.414], [6.789, 8.208, 24.421], [7.997, 9.972, 19.246], [7.118, 2.958, 22.612], [5.872, 8.132, 20.578], [5.644, 9.958, 24.002], [1.904, 1.136, 19.195], [6.385, 6.728, 15.81], [6.788, 1.208, 24.423], [4.374, 1.326, 16.999], [1.867, 2.959, 22.613], [1.867, 9.961, 22.613], [8.231, 4.708, 22.897], [8.505, 1.351, 20.776], [2.98, 1.21, 22.901], [9.924, 6.503, 20.346], [11.014, 8.21, 20.513], [8.23, 8.209, 22.898], [9.663, 10.018, 20.381], [3.211, 4.815, 20.649], [6.03, 6.266, 18.706], [4.395, 9.96, 22.417], [5.644, 6.458, 24.001], [7.116, 6.458, 22.61], [4.396, 6.462, 22.417], [8.495, 6.272, 18.892], [10.978, 1.184, 20.622], [1.538, 8.209, 24.425], [2.406, 2.852, 15.208], [8.584, 3.355, 18.701], [9.798, 2.893, 20.356], [3.432, 6.689, 18.654], [8.064, 1.547, 12.769], [1.538, 1.208, 24.425], [6.936, 1.1, 16.197], [6.788, 4.708, 24.423], [8.539, 8.096, 20.756], [3.26, 1.269, 20.743], [9.608, 3.684, 12.44], [0.634, 3.215, 10.96], [11.071, 9.962, 18.892], [10.969, 4.688, 20.578], [1.721, 1.05, 17.135], [4.346, 5.196, 16.341], [3.486, 1.816, 13.438], [3.3, 3.022, 18.785], [3.182, 9.94, 18.746], [7.216, 4.711, 19.292], [8.96, 8.524, 17.425], [10.905, 2.732, 16.556], [7.382, 1.384, 18.304], [3.868, 8.432, 16.066], [9.532, 1.003, 17.46], [5.152, 2.93, 15.222], [0.788, 2.943, 18.908], [5.82, 5.078, 14.638], [1.859, 4.701, 19.147], [1.456, 8.842, 16.936], [2.057, 0.033, 14.463], [1.745, 6.424, 12.641], [10.195, 9.781, 16.927], [0.888, 6.401, 18.836]]}, "run_times": ["melt and quench of 2 cells with the learned potential PET-MAD, 64 runs (168 atoms): 2,176 to 6,065 s each on 4 vCPUs (AMD EPYC, Intel Xeon).", "r²SCAN relaxation in VASP, 128 runs (168 atoms): 936 to 8,833 s each on 16 vCPUs (AMD EPYC, Intel Xeon).", "HSE06 single point in VASP, 4 runs (168 atoms): 1,689 to 2,091 s each on 16 vCPUs (AMD EPYC)."]}